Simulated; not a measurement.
{"step": "N–H + H′₂ → N–H′ + HH′", "site": "a dangling bond on N, backed by three Ga", "place": "1.1 Å into the GaN from interface 2, the N face, (000-1), of GaN under Al₂O₃", "stack": "Al₂O₃ on GaN(0001)", "series": ["the step X–H + H′₂ → X–H′ + HH′ (X is the site's own atom), at the dangling bonds in a stack of Al₂O₃ on GaN(0001)", "X–H + H′₂ → X–H′ + HH′ (X is the site's own atom), at the dangling bond that H168 leaves in a stack of Al₂O₃ on Al₀.₂₅Ga₀.₇₅N(0001), and in stacks of the same bonding, by the channel's share of Al"], "model": "The clean cell has 285 atoms and is 11.5 × 11.5 Å in the plane. It repeats 13 Å of GaN and 11 Å of amorphous Al₂O₃, with no vacuum. The cell is a periodic stack of 13 Å of GaN(0001), at its own r²SCAN lattice in the plane, and 11 Å of amorphous Al₂O₃, of about 3.2 g/cm³. The channel's two faces have 14 Ga–O, 12 N–Al, 3 N–H and 1 Ga–H bonds. The film has just enough oxygen to close every shell. The learned potentials NEP89 and PET-MAD melted the film and cooled it over about 110 ps, with restraints that kept the faces' chosen bonds, the layers and a small dipole, and hindered its crystallising. It was chosen from several such quenches for a clean gap and a weak field in the channel, in r²SCAN. r²SCAN made and undid 24 defects in it, to let it settle, and relaxed its atoms and its period. A real interface has many local structures, and this is only one model. The disorder of so small a cell leaves a built-in field of about 0.9 V/nm in the film, in HSE06, which shifts its levels with depth. The Al₂O₃ has partly ordered, following the crystal, with its O in five planes, so it is no true glass, though its band edges are taken as the glass's.", "method": "Plane-wave PAW DFT in our DFT code, with waves that fade out about a cutoff of 510 eV and end at 561, the one k-point (¼, ¼, ¼) and 0.01 eV of Gaussian smearing. A model of springs sketched routes for this step, with its possible partners and the sides from which they meet. PET-MAD and another learned potential followed those, and proposed 2 routes. The meta-GGA r²SCAN took a single point at each one's top, and relaxed the ends of each, with all atoms free in a fixed lattice. It ran a climbing-image nudged elastic band of five inner images on 2 of them, and the one with about the lowest top is given, with a preference for the named bonds and for low ends. The screened hybrid HSE06 then relaxed that route's ends and band again. The values in the double range-separated hybrid HISS are single points on HSE06's structures. The values in r²SCAN+rVV10 and the GGA RPBE are single points on r²SCAN's structures. The periodic images of each stage's fitted dipole are removed by this study's own model of layered dielectrics. Every functional's start, top and end were solved with a search for lower electronic states. This is one step at one site of one model, and another mechanism can be lower. The energies have no vibrations, tunnelling or temperature.", "known_errors": "Against 10 measured activation energies of H₂'s reaction with dangling bonds and of the H's loss, with zero-point terms, HSE06 was 0.35 eV off on average (16% of their size). That missed our marks, but beat predicting no change between like cases. The others' mean misses were: HISS 0.36 eV (17%), r²SCAN 0.39 eV (18%). At the Si and Ge of a channel, its barriers counted from H₂ in the gas were on average 0.33 eV too low (21%), and its energies to free an H atom 0.48 eV too high (18%). Some of the measured barriers count from H₂ dissolved in the oxide, which could move that first error by 0.1 eV (6%) either way. Those are all in Si, SiGe, SiC or SiO₂, and no other material's, passivant's or step's energy was checked. In 162 cases drawn at random, a wider search from another seed found a top over 0.1 eV lower in r²SCAN for 11, by up to 1.05 eV (65% of its barrier). In 124 cases, VASP's r²SCAN barrier on the same structures differed by 0.01 eV on average (0.9%).", "conventions": "The reaction energy is the end's less the start's. Each is this route's own local minimum, with the reactants or the products side by side, and their lowest form can lie well under it. Atoms keep their numbers in the clean stack, but for added ones and the site's own H, which follow those, and z runs across the layers. Each near atom is given in one periodic image, so a bond may cross the cell's edge. An IAO charge is an atom's charge in our DFT code's intrinsic atomic orbitals.", "bonds_in_HSE06": {"broken": ["N6–H286", "H287–H288"], "formed": ["N6–H287", "H286–H288"]}, "barrier_eV": {"HSE06": 1.86, "HISS": 2.01, "r²SCAN": 1.83, "r²SCAN+rVV10": 1.82, "RPBE": 1.76}, "reverse_barrier_eV": {"HSE06": 1.86, "HISS": 2.01, "r²SCAN": 1.83, "r²SCAN+rVV10": 1.81, "RPBE": 1.76}, "reaction_energy_eV": {"HSE06": 0.0, "HISS": 0.0, "r²SCAN": 0.0, "r²SCAN+rVV10": 0.0, "RPBE": 0.0}, "eV over the neutral passivated site alone and H₂ in the gas": {"start": {"HSE06": 1.0, "HISS": 0.9, "r²SCAN": 0.97, "r²SCAN+rVV10": 0.86, "RPBE": 1.48}, "top": {"HSE06": 2.87, "HISS": 2.92, "r²SCAN": 2.8, "r²SCAN+rVV10": 2.67, "RPBE": 3.24}, "end": {"HSE06": 1.0, "HISS": 0.9, "r²SCAN": 0.97, "r²SCAN+rVV10": 0.86, "RPBE": 1.48}}, "agreement_of_the_functionals": {"spread_of_the_barrier": "0.25 eV, or 13% of HSE06's barrier", "all_give_the_reaction_energy_one_sign": true}, "paths": {"HSE06": {"distance_along_it_angstrom": [0.0, 1.38, 2.44, 3.38, 4.35, 4.95, 5.87], "uncorrected_energy_eV": [0.0, 1.87, 1.69, 1.36, 0.1, 0.12, 0.0], "lengths_angstrom": {"N6–H286": [1.02, 1.48, 2.06, 2.36, 2.61, 2.64, 2.82], "N6–H287": [2.65, 2.52, 2.05, 1.25, 1.02, 1.02, 1.02], "H286–H288": [1.91, 0.87, 0.75, 0.74, 0.74, 0.73, 0.74], "H287–H288": [0.74, 1.16, 1.84, 2.35, 2.18, 1.85, 1.65]}}, "r²SCAN": {"distance_along_it_angstrom": [0.0, 0.87, 1.61, 2.81, 3.85, 4.75, 5.7], "uncorrected_energy_eV": [0.0, 0.33, 1.83, 1.65, 0.41, 0.09, 0.0], "lengths_angstrom": {"N6–H286": [1.02, 1.03, 1.54, 2.12, 2.42, 2.65, 2.82], "N6–H287": [2.65, 2.48, 2.52, 1.9, 1.03, 1.02, 1.02], "H286–H288": [1.92, 1.48, 0.85, 0.74, 0.73, 0.73, 0.74], "H287–H288": [0.74, 0.75, 1.18, 1.99, 2.32, 1.83, 1.64]}}}, "hydrogen's_vibrations_in_r²SCAN": {"moving_atoms_with_all_others_held": ["H286", "H287", "H288"], "harmonic_modes_per_cm": {"start": [319, 516, 597, 718, 787, 953, 978, 3326, 4353], "top": ["562i", 555, 1058, 1145, 1189, 1267, 1507, 1928, 2825], "end": [319, 519, 596, 714, 784, 956, 978, 3321, 4361]}, "zero_point_energy_to_add_eV": {"barrier": {"H": -0.067, "D": -0.047}, "reverse_barrier": {"H": -0.067, "D": -0.047}, "reaction_energy": {"H": 0.0, "D": 0.0}}}, "rates": {"about": "Estimates as (kT/h) exp(−barrier/kT), with any zero-point term above, and with no entropy or tunnelling. They are for atoms that already lie as at that end, so the supply of a reactant isn't in them. A barrier under 0.15 eV has none, nor has a path with no top between its ends, or an end that is held or that lies over a dip. The isotope ratio is from the harmonic partition functions of the modes above. An error of 0.1 eV is a factor of 18 at 125 °C, and of 6 at 400 °C.", "forward at 125 °C": {"log10_per_second": {"HSE06": -9.8, "HISS": -11.7, "r²SCAN": -9.4, "r²SCAN+rVV10": -9.3, "RPBE": -8.5}, "spread_in_decades": 3.2, "rate_over_that_with_D_for_every_moving_H": 2.8}, "forward at 400 °C": {"log10_per_second": {"HSE06": -0.3, "HISS": -1.4, "r²SCAN": -0.1, "r²SCAN+rVV10": 0.0, "RPBE": 0.5}, "spread_in_decades": 1.9, "rate_over_that_with_D_for_every_moving_H": 2.4}, "reverse at 125 °C": {"log10_per_second": {"HSE06": -9.8, "HISS": -11.7, "r²SCAN": -9.4, "r²SCAN+rVV10": -9.1, "RPBE": -8.5}, "spread_in_decades": 3.2, "rate_over_that_with_D_for_every_moving_H": 2.8}, "reverse at 400 °C": {"log10_per_second": {"HSE06": -0.3, "HISS": -1.4, "r²SCAN": -0.1, "r²SCAN+rVV10": 0.1, "RPBE": 0.5}, "spread_in_decades": 1.9, "rate_over_that_with_D_for_every_moving_H": 2.4}}, "electrons_in_HSE06": {"gap of GaN, eV": 3.21, "start": {"iao_charges": {"H286": 0.3, "H287": -0.02, "H288": 0.03, "N6": -0.82}}, "top": {"iao_charges": {"H286": 0.15, "H287": 0.33, "H288": -0.13, "N6": -0.9}, "localised orbitals over the valence edge of GaN": [{"eV": 0.52, "spin": "both", "filling": 1.0, "largest_shares": {"N6": 0.39, "H288": 0.16, "H286": 0.07}}]}, "end": {"iao_charges": {"H286": 0.03, "H287": 0.3, "H288": -0.02, "N6": -0.82}}}, "ends_in_HSE06": {"start": [{"atom": "H286", "bonds_angstrom": {"N6": 1.017}}, {"atom": "H287", "bonds_angstrom": {"H288": 0.742}}, {"atom": "H288", "bonds_angstrom": {"H287": 0.742}}, {"atom": "N6", "bonds_angstrom": {"H286": 1.017, "Ga24": 1.947, "Ga27": 1.953, "Ga20": 1.954}, "bond_angles_degrees": [105.2, 105.3, 105.3, 112.9, 112.9, 114.3]}], "end": [{"atom": "H286", "bonds_angstrom": {"H288": 0.743}}, {"atom": "H287", "bonds_angstrom": {"N6": 1.017}}, {"atom": "H288", "bonds_angstrom": {"H286": 0.743}}, {"atom": "N6", "bonds_angstrom": {"H287": 1.017, "Ga24": 1.947, "Ga27": 1.953, "Ga20": 1.954}, "bond_angles_degrees": [105.1, 105.3, 105.3, 112.8, 112.9, 114.3]}]}, "near_atoms_in_HSE06_angstrom": {"start": {"H288": [0.19, 0.48, -0.35], "H286": [-0.06, -0.5, 1.28], "H287": [-0.08, -0.21, -0.35], "O249": [-1.96, -1.14, -0.37], "O219": [0.57, 2.3, -0.33], "N6": [-0.1, -0.47, 2.29], "O216": [1.38, -2.03, -0.06], "O229": [0.01, -1.02, -2.49], "Al179": [2.14, 1.97, 0.25], "Al202": [-1.08, 2.8, -0.09], "O210": [2.97, 0.38, -0.26], "Al236": [1.24, -2.1, -1.83], "Al259": [2.88, -1.26, 0.46], "Ga20": [-1.49, 0.85, 2.69], "Al188": [-3.17, 0.2, 0.0], "Ga24": [1.67, 0.1, 2.87], "Al194": [-1.82, -1.11, -2.35], "Ga27": [-0.54, -2.29, 2.85], "N15": [2.95, -1.22, 2.28], "N35": [-1.46, 0.81, 4.68], "N39": [1.65, 0.06, 4.8], "N42": [-0.56, -2.25, 4.78], "Ga51": [-0.14, -0.45, 5.38]}, "top, those over 0.1 Å from the start": {"H288": [0.0, 0.0, 0.0], "H286": [-0.03, -0.23, 0.84], "H287": [-0.96, -0.65, -0.06], "O249": [-1.9, -1.11, -0.24], "O219": [0.52, 2.16, -0.4], "Al194": [-1.83, -1.09, -2.53]}, "end, those over 0.1 Å from the start": {"H288": [-0.07, -0.22, -0.34], "H286": [0.19, 0.47, -0.35], "H287": [-0.06, -0.5, 1.28]}}, "other_routes_in_r²SCAN": ["It came to the given one's energies again."], "run_times": ["r²SCAN relaxation in our DFT code (285 atoms): 92 s on 16 vCPUs (AMD EPYC).", "r²SCAN single point with a search for lower states in our DFT code, 4 runs (285 to 287 atoms): 141 to 643 s each on 16 vCPUs (AMD EPYC, Intel Xeon).", "sketches of the reaction's routes from a model of springs: 4 s on 2 vCPUs (AMD EPYC).", "searches for saddles and their ends with a learned potential, and not DFT (287 atoms): 16 s on one shared H100.", "r²SCAN single point in our DFT code, 2 runs (287 atoms): 81 to 86 s each on 16 vCPUs (AMD EPYC 9755, Intel Xeon).", "r²SCAN relaxation of a reaction's end in our DFT code, 4 runs (287 atoms): 169 to 399 s each on 16 vCPUs (Intel Xeon).", "search of the reaction's routes with the learned potential PET-MAD (287 atoms): 1,544 s on 16 vCPUs (AMD EPYC).", "r²SCAN elastic band in our DFT code, 2 runs (287 atoms): 1,987 to 2,519 s each on 16 vCPUs (AMD EPYC).", "HSE06 relaxation in our DFT code (285 atoms): 342 s on 16 vCPUs (AMD EPYC).", "HSE06 single point with a search for lower states in our DFT code (285 atoms): 611 s on 32 vCPUs (AMD EPYC).", "HSE06 relaxation of a reaction's end in our DFT code, 2 runs (287 atoms): 16 to 24 s each on one H100.", "HSE06 elastic band in our DFT code (287 atoms): 164 s on one H100.", "HSE06 single point with a search for lower states in our DFT code, 3 runs (287 atoms): 38 to 45 s each on one H100.", "HISS single point with a search for lower states in our DFT code, 3 runs (287 atoms): 54 to 56 s each on one H100.", "HISS single point with a search for lower states in our DFT code (285 atoms): 607 s on 32 vCPUs (AMD EPYC).", "RPBE single point with a search for lower states in our DFT code, 4 runs (285 to 287 atoms): 126 to 323 s each on 16 vCPUs (AMD EPYC, Intel Xeon).", "r²SCAN+rVV10 single point with a search for lower states in our DFT code, 4 runs (285 to 287 atoms): 146 to 964 s each on 16 vCPUs (AMD EPYC, Intel Xeon, Intel Xeon 6975P-C).", "r²SCAN displacements of hydrogen in our DFT code, 3 runs (287 atoms): 613 to 1,470 s each on 16 vCPUs (AMD EPYC, Intel Xeon)."]}